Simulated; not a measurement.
{"formula": "Sr3Pa2PuAs6", "space_group": "C2/m", "property": "plasma frequency and Fermi velocity", "method": {"name": "r²SCAN+rVV10", "program": "The DFT code and BoltzTraP2 26.3.1", "known_error": "In our tests on 28 metals, its plasma frequencies missed the measured ones by 13% in the median and were mostly too high, most of all in the magnets Fe and FeSn, at 1.7 and 2.6 times the measured."}, "notes": ["BoltzTraP2 interpolated the bands from 1372 irreducible k-points. The sums over the Fermi surface are at 300 K, without spin–orbit coupling. The plasma frequency is Drude's, unscreened. All electrons are taken to have one mean free path λ, which isn't calculated. Correlations that make electrons heavier are left out.", "In reality an actinide's 5f bands are much changed by spin–orbit coupling and by correlation, which are left out, so these figures are only a rough guide wherever those bands reach the Fermi level.", "These are the figures of the magnetic order that is given, and can change much with that order.", "The remaining notes are on the crystal's structure and ground state.", "Few compounds of Pa have been made, so a missing competing phase is likelier than usual.", "A partly filled 5f shell has several states in r²SCAN, and a calculation can end in one that is up to 0.1 eV per atom above the lowest, with another gap and another ranking of the magnetic orders. In our tests, r²SCAN's volumes for metals with moments on uranium, plutonium or americium ran from 6% too small to 15% too large.", "r²SCAN+rVV10 can give a metal moments that are too large, or that the real one lacks, and can choose the wrong order."], "caution": "The crystal's structure or ground state is in some doubt; see the notes after the results.", "structure": {"cell": {"a": 7.372, "b": 12.774, "c": 7.499, "beta": 109.15}, "sites": [["Sr", "2a", 0, 0, 0], ["Sr", "4g", 0, 0.3355, 0], ["Pa", "4h", 0, 0.167, 0.5], ["Pu", "2d", 0, 0.5, 0.5], ["As", "4i", 0.2301, 0, 0.7205], ["As", "8j", 0.2449, 0.3285, 0.7204]], "relaxed_in": "r²SCAN+rVV10", "starting_structure": "a calculated one from the Alexandria database"}, "values": {"plasma_frequency_eV": 0.91, "rms_fermi_velocity_1e5_m_per_s": 1.19, "resistivity_times_mean_free_path_1e-16_ohm_m2": 88.0, "lowest_plasma_frequency_eV": 0.83, "highest_plasma_frequency_eV": 1.03, "resistivity_times_mean_free_path_along_best_axis_1e-16_ohm_m2": 69.8, "resistivity_times_mean_free_path_along_worst_axis_1e-16_ohm_m2": 116, "spin_polarisation_of_current_percent": 65}, "ground_state": {"method": "r²SCAN+rVV10", "program": "dft", "energy_above_hull_meV_per_atom": 11, "magnetic_order": "ferromagnetic"}, "notes_on_the_results": {"notes": ["The plasma frequency is 1.03 eV at 15° from c, 0.87 at 15° from the normal to the bc plane and 0.83 along b, with a root mean square of 0.91.", "The resistivity times λ is 69.8 × 10⁻¹⁶ Ω m² at 7° from c, 90.0 at 7° from the normal to the bc plane and 116 along b, with a harmonic mean of 88.0.", "The mean plasma frequency is 0.83 eV for the majority spin and 0.38 eV for the minority spin, which add in squares. In these sums the two spins have 0.59 and 0.03 states per eV and atom, with root-mean-square velocities of 1.11 and 2.20 × 10⁵ m/s. With one relaxation time, the current's spin polarisation is 65%, in favour of the majority spin.", "The remaining notes are on the crystal's structure and ground state.", "The ground state's moments on protactinium and plutonium are the spins alone, without the orbital moments that spin–orbit coupling brings. The real moments on protactinium and plutonium, and their order, may be quite different, and in many such metals they vanish.", "The ground state's Fermi level lies about 0.3 eV above a gap of about 0.3 eV, with 1 electron between them for every 12 atoms. DFT can miss strong correlation in the 5f bands of protactinium and plutonium, so the real states at the Fermi level may be quite different.", "Spin–orbit coupling takes the ground state's density of states at the Fermi level from 0.59 to 0.74 per eV per atom."]}, "run_times": {"this_property": ["r²SCAN+rVV10 single point with band energies, 9 runs (12 atoms, 288 k-points, spin-polarised): from 2.0 min (bands at 77 k-points) to 11 min (bands at 457 k-points) on 16 vCPUs, summing to 47 min.", "BoltzTraP2, band interpolation and Boltzmann transport, 4 runs (12 atoms, 11 bands): from 4 s (77 irreducible k-points) to 14 s (1,372 irreducible k-points) on 4 vCPUs (AMD EPYC), summing to 31 s.", "Together these used 13 vCPU-hours."]}}